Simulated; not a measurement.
{"material": "amorphous SiO₂/largely crystalline HfO₂ with an oxide layer of 50% Po and 50% Ta", "family": "dipole layers between amorphous silica and largely crystalline hafnia", "design": {"dopant": "Po", "codopant": "Ta", "share": 50}, "added_cations_1e14_per_cm2": {"Po": 3.63, "Ta": 3.63}, "method": "Learned potentials made this structure. NEP89 quenched the two films, and PET-MAD relaxed them, and then, with every mass set to 25 u, melted the middle of the stack at 5000 K, held it at 3200 K for 4.5 ps, cooled it to 1400 K in 9 ps and then to 100 K, and relaxed it. r²SCAN at 500 eV (PAW, Γ point, dipole correction) then relaxed it for up to 12 steps, towards 0.12 eV/Å. Atoms tagged 0 stayed where the potentials put them, and those tagged 2 moved as one body. The undoped stacks' and crystalline oxides' values were calculated beforehand in the DFT code, with the same PAW files. A threshold shift is the vacuum step of a blank, which is the same stack with a layer of HfO₂, less this stack's.", "check_against_measurements": "This method missed its check: for six elements, differences between mean shifts were 0.32 V off, where 0.25 was allowed and predicting no change gives 0.44. That supports a large change's direction, and not its size. The other quantities are unchecked. No measured shift was compared for Po.", "limits": "There is no silicon channel, gate metal or fixed charge, and the layer was put at the interface by hand. The potentials have no explicit long-range electrostatics. PET-MAD's energies favour large dipoles more than r²SCAN's do, so it probably exaggerates differences between layers. The slab's free faces can set its gap. The melt's height is fixed by an assumed volume for each oxide, which the added thickness mostly repeats.", "note": "This is one small glass. Its step scatters from glass to glass by 0.6 to 1.2 V, depending on the layer, so only the mean of many is a prediction. A state's shares are as the DFT code divides it among the atoms, and another division would give other shares.", "zero_of_the_shifts": "The blank only adds HfO₂ to HfO₂, which should shift nothing, yet its vacuum step lies 0.26 ± 0.05 V from that of the stack with no layer, for an unknown cause. So the zero of these shifts is unsure by about that much, and those from the blank were mostly more negative than the measured ones.", "threshold_shift_of_all_cells_V": {"mean": -0.796, "standard_error": 0.076, "cells": 125, "mean_from_the_stack_with_no_layer": -0.512}, "r2SCAN": {"vacuum_step_hafnia_less_silica_eV": -0.395, "slab_gap_eV": 2.93, "highest_filled_state_shares": {"Si": 0.0, "O": 0.94, "Hf": 0.05, "Po": 0.0, "Ta": 0.01}, "lowest_empty_state_shares": {"Si": 0.03, "O": 0.48, "Hf": 0.01, "Po": 0.46, "Ta": 0.03}, "threshold_shift_V": -1.231, "largest_force_left_eV_per_angstrom": 0.077, "dopants": {"Po": {"effective_coordination_number": 3.44, "oxygen_bond_angstrom": 2.059, "share_of_its_oxygens_on_Si": 0.23, "share_of_its_oxygens_on_Hf": 0.46}, "Ta": {"effective_coordination_number": 4.92, "oxygen_bond_angstrom": 1.927, "share_of_its_oxygens_on_Si": 0.15, "share_of_its_oxygens_on_Hf": 0.6}}, "Si_O_Si_bridges": 44, "oxygens_on_one_Si": 8, "O_O_bonds": 0}, "structure_from_the_learned_potentials": {"cell_angstrom": [10.5, 10.5, 30.0], "elements": "Si Si O O Si O O Si O Si Si Si O O O O Si Si O O O O Si O O O O O Si O Si O O O O O Si O Si O Si O O O O O O O O O Si O Si Si Si Si O Si O O O O O Si Si O O O O O O Si O O O O O O Hf O O O O O Hf O O Hf O Hf O O Hf O O O Hf Hf O Hf Hf O O Hf O O O O Hf Hf O Hf Hf Hf O O O O Hf O O O O O O O Hf O Hf Hf O O Hf O O O O Hf Hf Hf O Hf O O Po O Ta Po Ta O O Po Ta O O Ta O O O O O O O O O Po O O O O", "tags": "10011110111001011101001010100101101010011100011111101000111000010011101011221221211222222111112112122221121222212121111222111111212221212121112211111111111111111111111111", "positions_angstrom": [[6.647, 6.361, 13.099], [10.06, 7.42, 6.476], [2.42, 7.739, 7.614], [3.582, 8.267, 9.991], [10.313, 9.978, 14.363], [0.571, 3.463, 9.634], [5.995, 5.891, 9.895], [6.4, 3.985, 7.022], [5.931, 10.114, 11.051], [2.647, 1.917, 11.99], [7.972, 2.566, 11.548], [7.18, 6.887, 6.17], [9.618, 8.591, 7.528], [3.811, 4.869, 15.75], [2.889, 2.609, 8.538], [0.655, 9.627, 10.167], [0.336, 3.696, 11.232], [7.337, 4.967, 9.673], [6.654, 5.325, 6.08], [0.065, 5.244, 11.658], [2.307, 5.9, 5.819], [6.117, 7.909, 5.439], [4.859, 5.45, 10.982], [0.992, 3.598, 7.013], [4.122, 4.24, 10.199], [8.722, 7.001, 5.61], [9.727, 7.751, 11.437], [6.251, 1.048, 8.586], [8.091, 9.01, 7.893], [2.416, 1.031, 13.302], [3.432, 8.661, 8.465], [2.343, 1.034, 10.673], [10.388, 9.911, 12.734], [0.709, 1.144, 8.46], [7.248, 3.741, 10.723], [4.889, 4.062, 7.592], [9.265, 6.216, 11.505], [2.571, 5.163, 8.293], [4.986, 8.916, 6.064], [1.745, 8.124, 11.993], [1.628, 0.21, 9.452], [1.316, 9.684, 14.944], [0.806, 8.001, 5.572], [0.138, 6.085, 7.237], [6.625, 2.439, 6.441], [6.393, 7.7, 12.204], [7.9, 1.236, 10.66], [8.197, 5.956, 12.725], [9.539, 2.871, 11.773], [8.614, 5.864, 10.053], [3.272, 7.952, 11.538], [2.778, 10.134, 8.457], [0.362, 8.878, 11.582], [1.266, 2.675, 8.347], [3.678, 4.028, 8.659], [6.469, 0.862, 6.962], [3.708, 6.399, 11.592], [5.763, 9.195, 12.405], [7.141, 2.352, 12.954], [7.447, 4.266, 8.222], [7.717, 10.283, 6.905], [4.834, 8.659, 7.67], [3.55, 8.438, 5.378], [6.901, 0.238, 9.904], [1.484, 5.181, 7.067], [7.299, 7.582, 7.655], [1.669, 3.212, 12.027], [7.813, 9.5, 9.388], [5.318, 9.594, 19.024], [5.354, 0.035, 6.037], [4.14, 8.935, 12.485], [2.321, 7.546, 6.0], [0.523, 2.744, 19.22], [6.155, 6.415, 14.61], [3.606, 4.334, 24.571], [6.051, 7.828, 24.619], [7.814, 9.592, 18.973], [6.371, 6.077, 22.807], [7.488, 0.829, 23.087], [9.093, 4.354, 18.83], [3.65, 6.073, 22.611], [0.156, 9.105, 19.559], [2.587, 5.957, 19.17], [8.905, 9.576, 22.61], [7.488, 4.328, 23.093], [8.859, 7.829, 24.568], [3.605, 0.829, 24.562], [2.239, 7.826, 23.089], [6.046, 0.824, 24.612], [6.0, 9.908, 15.752], [5.523, 2.653, 18.976], [8.258, 1.828, 18.535], [9.042, 9.724, 20.532], [10.232, 0.893, 20.624], [8.852, 0.831, 24.563], [2.576, 7.899, 20.902], [1.626, 7.837, 19.018], [10.153, 6.076, 24.196], [0.198, 6.385, 19.665], [2.239, 4.328, 23.093], [4.904, 9.574, 24.19], [6.37, 2.579, 22.805], [1.125, 9.577, 22.809], [5.191, 6.374, 16.521], [0.049, 0.554, 17.583], [6.05, 4.324, 24.622], [6.282, 8.172, 16.791], [8.898, 2.582, 22.611], [4.902, 6.075, 24.198], [2.236, 0.828, 23.091], [3.649, 2.584, 22.612], [8.846, 5.845, 20.432], [7.491, 7.826, 23.092], [4.094, 2.67, 20.572], [1.12, 6.076, 22.802], [7.732, 0.908, 20.925], [5.08, 0.87, 20.758], [7.952, 7.77, 20.873], [9.14, 2.687, 20.356], [8.857, 4.334, 24.568], [3.652, 9.574, 22.606], [1.119, 2.577, 22.801], [2.996, 2.208, 18.837], [2.499, 0.78, 20.968], [2.415, 4.131, 20.878], [5.194, 7.835, 20.791], [1.263, 0.773, 19.274], [4.23, 2.407, 12.086], [10.152, 9.576, 24.198], [4.121, 6.12, 20.485], [0.801, 7.824, 24.618], [0.795, 0.828, 24.62], [4.901, 2.577, 24.198], [7.748, 4.246, 20.984], [0.8, 4.324, 24.619], [5.196, 6.457, 18.603], [3.608, 7.827, 24.561], [3.913, 9.633, 20.509], [10.15, 2.577, 24.196], [6.486, 7.946, 19.176], [1.262, 4.632, 17.454], [6.469, 0.802, 19.202], [6.375, 9.575, 22.799], [8.898, 6.079, 22.61], [4.276, 2.51, 17.245], [2.619, 1.364, 16.395], [2.871, 0.226, 14.971], [9.24, 8.064, 16.847], [9.121, 1.376, 16.752], [9.838, 0.904, 14.942], [9.425, 8.694, 14.878], [1.95, 5.814, 15.985], [1.101, 4.589, 19.524], [6.452, 4.759, 16.879], [3.234, 7.107, 16.821], [8.279, 4.819, 17.196], [5.707, 5.135, 12.368], [4.976, 4.421, 20.809], [5.477, 0.845, 17.201], [2.606, 9.649, 18.889], [9.055, 6.155, 16.086], [8.873, 3.263, 16.285], [6.345, 9.79, 13.773], [0.709, 7.575, 17.107], [4.778, 1.373, 14.754], [5.338, 2.998, 13.681], [8.017, 6.571, 18.52], [7.813, 0.116, 16.396], [4.072, 9.414, 15.43], [10.299, 4.355, 20.987]]}, "structure_after_r2SCAN": {"cell_angstrom": [10.5, 10.5, 30.0], "elements": "Si Si O O Si O O Si O Si Si Si O O O O Si Si O O O O Si O O O O O Si O Si O O O O O Si O Si O Si O O O O O O O O O Si O Si Si Si Si O Si O O O O O Si Si O O O O O O Si O O O O O O Hf O O O O O Hf O O Hf O Hf O O Hf O O O Hf Hf O Hf Hf O O Hf O O O O Hf Hf O Hf Hf Hf O O O O Hf O O O O O O O Hf O Hf Hf O O Hf O O O O Hf Hf Hf O Hf O O Po O Ta Po Ta O O Po Ta O O Ta O O O O O O O O O Po O O O O", "tags": "10011110111001011101001010100101101010011100011111101000111000010011101011221221211222222111112112122221121222212121111222111111212221212121112211111111111111111111111111", "positions_angstrom": [[6.746, 6.298, 12.975], [10.06, 7.42, 6.476], [2.42, 7.739, 7.614], [3.667, 8.246, 9.973], [10.637, 9.752, 14.27], [0.582, 3.452, 9.624], [6.047, 5.856, 9.872], [6.4, 3.985, 7.022], [5.981, 10.125, 11.044], [2.722, 1.858, 11.975], [8.061, 2.53, 11.53], [7.18, 6.887, 6.17], [9.618, 8.591, 7.528], [4.155, 4.559, 15.576], [2.889, 2.609, 8.538], [0.685, 9.554, 10.076], [0.405, 3.649, 11.228], [7.394, 4.948, 9.668], [6.654, 5.325, 6.08], [0.151, 5.209, 11.596], [2.307, 5.9, 5.819], [6.117, 7.909, 5.439], [4.917, 5.422, 10.961], [0.992, 3.598, 7.013], [4.136, 4.243, 10.186], [8.722, 7.001, 5.61], [9.803, 7.703, 11.354], [6.251, 1.048, 8.586], [8.091, 9.01, 7.893], [2.552, 1.003, 13.307], [3.432, 8.661, 8.465], [2.344, 0.973, 10.675], [10.528, 9.838, 12.647], [0.709, 1.144, 8.46], [7.356, 3.729, 10.721], [4.889, 4.062, 7.592], [9.358, 6.172, 11.418], [2.571, 5.163, 8.293], [4.986, 8.916, 6.064], [1.829, 8.066, 11.918], [1.625, 0.2, 9.436], [1.669, 9.39, 14.716], [0.806, 8.001, 5.572], [0.138, 6.085, 7.237], [6.625, 2.439, 6.441], [6.435, 7.611, 12.053], [7.98, 1.235, 10.592], [8.288, 5.899, 12.621], [9.623, 2.825, 11.783], [8.69, 5.841, 9.972], [3.365, 7.932, 11.519], [2.778, 10.134, 8.457], [0.45, 8.808, 11.494], [1.266, 2.675, 8.347], [3.678, 4.028, 8.659], [6.469, 0.862, 6.962], [3.797, 6.383, 11.604], [5.883, 9.124, 12.339], [7.219, 2.297, 12.909], [7.447, 4.266, 8.222], [7.717, 10.283, 6.905], [4.834, 8.659, 7.67], [3.55, 8.438, 5.378], [6.936, 0.247, 9.889], [1.484, 5.181, 7.067], [7.299, 7.582, 7.655], [1.748, 3.161, 11.99], [7.821, 9.488, 9.384], [5.715, 9.222, 18.866], [5.354, 0.035, 6.037], [4.242, 8.914, 12.474], [2.321, 7.546, 6.0], [0.873, 2.367, 18.97], [6.318, 6.361, 14.493], [4.001, 3.933, 24.391], [6.446, 7.427, 24.439], [8.223, 9.213, 18.793], [6.766, 5.675, 22.627], [7.883, 0.427, 22.907], [9.422, 3.987, 18.648], [4.045, 5.672, 22.43], [0.518, 8.628, 19.377], [3.002, 5.542, 18.972], [9.3, 9.175, 22.43], [7.884, 3.926, 22.913], [9.254, 7.427, 24.388], [4.0, 0.428, 24.382], [2.635, 7.424, 22.908], [6.442, 0.422, 24.432], [6.348, 9.526, 15.682], [5.908, 2.28, 18.783], [8.615, 1.475, 18.407], [9.46, 9.33, 20.36], [10.635, 0.5, 20.402], [9.248, 0.429, 24.383], [2.974, 7.497, 20.696], [2.042, 7.449, 18.817], [10.548, 5.675, 24.016], [0.607, 5.962, 19.438], [2.635, 3.926, 22.913], [5.3, 9.173, 24.01], [6.765, 2.177, 22.624], [1.52, 9.176, 22.629], [5.518, 6.049, 16.42], [0.357, 0.096, 17.456], [6.445, 3.922, 24.442], [6.678, 7.816, 16.699], [9.294, 2.18, 22.43], [5.297, 5.674, 24.018], [2.632, 0.427, 22.911], [4.044, 2.183, 22.432], [9.26, 5.454, 20.255], [7.886, 7.425, 22.912], [4.508, 2.317, 20.426], [1.516, 5.674, 22.621], [8.126, 0.507, 20.749], [5.467, 0.498, 20.59], [8.35, 7.383, 20.696], [9.532, 2.305, 20.194], [9.252, 3.933, 24.388], [4.048, 9.173, 22.426], [1.515, 2.176, 22.621], [3.373, 1.871, 18.713], [2.875, 0.371, 20.78], [2.812, 3.73, 20.7], [5.583, 7.458, 20.643], [1.672, 0.428, 19.071], [4.294, 2.377, 11.999], [10.547, 9.174, 24.018], [4.507, 5.743, 20.328], [1.196, 7.423, 24.438], [1.191, 0.427, 24.44], [5.297, 2.175, 24.017], [8.157, 3.858, 20.804], [1.195, 3.923, 24.438], [5.597, 6.081, 18.466], [4.004, 7.426, 24.381], [4.291, 9.256, 20.341], [10.546, 2.176, 24.015], [6.888, 7.578, 19.054], [1.633, 4.25, 17.242], [6.858, 0.427, 19.065], [6.771, 9.174, 22.619], [9.294, 5.677, 22.43], [4.634, 2.139, 17.12], [2.927, 0.978, 16.351], [3.198, -0.011, 14.835], [9.609, 7.744, 16.726], [9.481, 1.052, 16.652], [10.234, 0.684, 14.867], [9.765, 8.466, 14.793], [2.301, 5.526, 15.867], [1.515, 4.193, 19.329], [6.814, 4.446, 16.626], [3.577, 6.817, 16.736], [8.64, 4.515, 17.017], [5.778, 5.068, 12.318], [5.387, 4.053, 20.638], [5.805, 0.483, 17.03], [2.99, 9.272, 18.708], [9.417, 5.868, 15.913], [9.226, 2.938, 16.154], [6.59, 9.622, 13.677], [1.06, 7.227, 16.932], [4.962, 1.24, 14.596], [5.41, 2.913, 13.606], [8.415, 6.226, 18.341], [8.156, -0.177, 16.24], [4.408, 9.176, 15.312], [10.71, 3.96, 20.784]]}, "run_times": ["melt and quench of 2 cells with the learned potential PET-MAD, 64 runs (170 atoms): 2,126 to 9,686 s each on 4 vCPUs (AMD EPYC, Intel Xeon).", "r²SCAN relaxation, 126 runs (170 atoms): 477 to 2,727 s each on 16 vCPUs (AMD EPYC, Intel Xeon).", "HSE06 single point, 4 runs (170 atoms): 732 to 1,342 s each on 16 vCPUs (AMD EPYC, Intel Xeon)."]}